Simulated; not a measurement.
{"formula": "NiTiO3", "space_group": "R3c", "property": "infrared spectrum", "method": {"name": "r²SCAN+U (U = 2.4 eV on Ni and 1.4 eV on Ti), from the harmonic vibrations at Γ and the Born charges, with those charges from Berry phases, and with the electronic permittivity in HSE06", "program": "dft", "known_error": "In our tests of r²SCAN on 200 measured infrared and Raman lines of 41 crystals, half of the frequencies were within 1.6% and nine in ten within 7%, soft ones worst, but no intensity was compared with a measurement; none of those tests was on a magnet."}, "notes": ["In our tests HSE06's electronic permittivity was 5% below the measured one in MnO, and 7 to 25% below PBEsol+U's in four oxides.", "By symmetry, the optical modes are 4A1 + 9E, seen in both Raman and infrared spectra; and 5A2, seen in neither.", "Only a few kinds of bond are examined in naming a mode's motion, so it may also stretch others.", "The lines are at their harmonic, transverse frequencies. Stability away from Γ wasn't calculated. Intensities are areas, averaged over directions and for a mole of the formula as it's written. A relative one has the largest as 100, and is null where symmetry forbids the line. Brackets give the direction of the field that is absorbed. Only the main shares of the kinetic energy are given.", "The remaining notes are on the crystal's structure and ground state.", "In our tests on oxides of divalent Mn or Ni, the gap in r²SCAN with a U was mostly too narrow, by up to 1.8 eV.", "r²SCAN+U can choose the wrong magnetic order, or give one to a crystal that really has none."], "caution": "Some of these results are doubtful; see the notes after them.", "values": {"infrared_active_lines": 13, "strongest_line_cm-1": 571, "its_intensity_km_per_mol": 1158, "total_intensity_km_per_mol": 6407, "highest_polar_longitudinal_frequency_cm-1": 802, "lines": [{"frequency_cm-1": 197, "symmetry": "A2", "relative_intensity": null, "raman_active": false, "kinetic_energy": "Ni 83%, Ti 16%"}, {"frequency_cm-1": 217, "symmetry": "E (⊥ c)", "relative_intensity": 30, "raman_active": true, "kinetic_energy": "Ni 74%, Ti 20%"}, {"frequency_cm-1": 237, "symmetry": "A1 (∥ c)", "relative_intensity": 1, "raman_active": true, "kinetic_energy": "Ni 50%, Ti 45%"}, {"frequency_cm-1": 247, "symmetry": "E (⊥ c)", "relative_intensity": 26, "raman_active": true, "kinetic_energy": "Ti 52%, Ni 35%"}, {"frequency_cm-1": 277, "symmetry": "E (⊥ c)", "relative_intensity": 24, "raman_active": true, "kinetic_energy": "O 72%, Ni 24%"}, {"frequency_cm-1": 309, "symmetry": "E (⊥ c)", "relative_intensity": 0, "raman_active": true, "kinetic_energy": "Ti 47%, O 42%", "motion": "stretches Ti–O"}, {"frequency_cm-1": 310, "symmetry": "A1 (∥ c)", "relative_intensity": 71, "raman_active": true, "kinetic_energy": "O 76%, Ti 18%", "motion": "stretches Ti–O"}, {"frequency_cm-1": 339, "symmetry": "E (⊥ c)", "relative_intensity": 82, "raman_active": true, "kinetic_energy": "O 88%"}, {"frequency_cm-1": 375, "symmetry": "A2", "relative_intensity": null, "raman_active": false, "kinetic_energy": "O 46%, Ti 42%"}, {"frequency_cm-1": 391, "symmetry": "E (⊥ c)", "relative_intensity": 96, "raman_active": true, "kinetic_energy": "O 87%"}, {"frequency_cm-1": 409, "symmetry": "A2", "relative_intensity": null, "raman_active": false, "kinetic_energy": "O 57%, Ti 38%", "motion": "stretches Ti–O"}, {"frequency_cm-1": 432, "symmetry": "E (⊥ c)", "relative_intensity": 37, "raman_active": true, "kinetic_energy": "O 92%"}, {"frequency_cm-1": 441, "symmetry": "A1 (∥ c)", "relative_intensity": 14, "raman_active": true, "kinetic_energy": "O 94%"}, {"frequency_cm-1": 534, "symmetry": "A2", "relative_intensity": null, "raman_active": false, "kinetic_energy": "O 100%"}, {"frequency_cm-1": 571, "symmetry": "E (⊥ c)", "relative_intensity": 100, "raman_active": true, "kinetic_energy": "O 94%", "motion": "stretches Ti–O"}, {"frequency_cm-1": 589, "symmetry": "A1 (∥ c)", "relative_intensity": 58, "raman_active": true, "kinetic_energy": "O 95%", "motion": "stretches Ti–O"}, {"frequency_cm-1": 611, "symmetry": "E (⊥ c)", "relative_intensity": 13, "raman_active": true, "kinetic_energy": "O 76%, Ti 24%", "motion": "stretches Ti–O"}, {"frequency_cm-1": 774, "symmetry": "A2", "relative_intensity": null, "raman_active": false, "kinetic_energy": "O 97%", "motion": "stretches Ti–O"}]}, "structure": {"cell": {"a": 5.035, "c": 13.815}, "sites": [["Ni", "6a", 0, 0, 0], ["Ti", "6a", 0, 0, 0.2076], ["O", "18b", 0.0374, 0.3465, 0.2683]], "relaxed_in": "r²SCAN+U (U = 2.4 eV on Ni and 1.4 eV on Ti)", "starting_structure": "a calculated one from the Alexandria database"}, "ground_state": {"method": "r²SCAN+U", "program": "dft", "energy_above_hull_meV_per_atom": 10, "magnetic_order": "antiferromagnetic"}, "notes_on_the_results": {"notes": ["The second strongest line, at 391 cm⁻¹, is 96% as strong as the strongest, so a small error could make them change places.", "The Born charges, as means over directions and each element's atoms, are 2.03 for Ni, 5.57 for Ti and −2.53 for O. A line's dipole needn't follow from the mean Born charges, since their principal values run from −4.16 to −1.49 for O.", "The remaining notes are on the crystal's structure and ground state.", "The crystal lies 10 meV per atom above another structure of this formula, a measured one (COD 9007389) in space group R-3."]}, "run_times": {"this_property": ["r²SCAN+U finite-difference Γ-point phonons with their ground state (10 atoms, 108 k-points, spin-polarised): 6.8 min on 16 vCPUs (AMD EPYC).", "r²SCAN+U single point with Berry-phase polarisation, 11 runs (10 atoms, 5×5×5 k-mesh, spin-polarised): 42 s to 1.7 min each on 4 vCPUs (AMD EPYC), summing to 17 min.", "HSE06 single point (10 atoms, 3×3×3 k-mesh, spin-polarised): 13 s on 16 vCPUs (AMD EPYC).", "HSE06 DFPT permittivity and Born charges with their ground state (10 atoms, 3×3×3 k-mesh, spin-polarised): 3.6 min on 16 vCPUs (AMD EPYC).", "Together these used 3.9 vCPU-hours."]}}